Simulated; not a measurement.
{"formula": "ScNbPt2Sn2", "space_group": "Pmn2_1", "property": "piezoelectric response", "method": {"name": "r²SCAN, from the Berry phases and stresses of strained cells, the Born charges and the vibrations at Γ, at 0 K", "program": "dft", "known_error": "In our tests of r²SCAN on three crystals like wurtzite, d₃₃ was 2 to 20% from the measured one, and a soft crystal's coefficients, or those whose electrons' and atoms' parts largely cancel, can be much further off."}, "notes": ["The coefficients are the independent ones of one domain, in Voigt's notation, with x along a and y in the plane of a and b. e is for a held strain, and d for a free crystal. Both change sign in the inverted crystal.", "The values leave out spin–orbit coupling.", "The remaining notes are on the crystal's structure and ground state.", "In an intermetallic compound, boride, carbide or silicide of a transition metal, the gap in r²SCAN can be too wide as well as too narrow."], "caution": "The crystal's structure or ground state is in some doubt; see the notes after the results.", "structure": {"cell": {"a": 4.45, "b": 8.914, "c": 6.298}, "sites": [["Sc", "2a", 0, 0.1229, 0], ["Nb", "2a", 0, 0.6254, 0.009], ["Pt", "2a", 0, 0.3842, 0.2664], ["Pt", "2a", 0, 0.865, 0.2437], ["Sn", "2a", 0, 0.1219, 0.4953], ["Sn", "2a", 0, 0.6292, 0.5146]], "relaxed_in": "r²SCAN", "starting_structure": "a calculated one from the Open Quantum Materials Database"}, "values": {"largest_longitudinal_e_C_per_m2": 0.19, "largest_longitudinal_d_pC_per_N": 1.3, "largest_shear_d_pC_per_N": 2.4, "size_of_hydrostatic_d_pC_per_N": 0.1, "largest_longitudinal_g_mV_m_per_N": 6.5, "largest_thickness_coupling_k2_percent": 0.1, "largest_shear_thickness_coupling_k2_percent": 0.2, "largest_clamped_film_e31f_C_per_m2": 0.18, "largest_harvesting_figure_GPa": 0.17, "e_C_per_m2": {"e15": 0.18, "e24": -0.13, "e31": 0.11, "e32": -0.16, "e33": 0.03}, "d_pC_per_N": {"d15": 2.4, "d24": -1.8, "d31": 0.7, "d32": -1.1, "d33": 0.3}, "elastic_constants_GPa": {"C11": 237, "C12": 88.4, "C13": 108, "C22": 234, "C23": 106, "C33": 218, "C44": 74.5, "C55": 74.4, "C66": 55.2}}, "ground_state": {"method": "r²SCAN", "program": "dft", "energy_above_hull_meV_per_atom": 14, "magnetic_order": "none"}, "notes_on_the_results": {"notes": ["The longitudinal e is largest in size along (x, y, z) = (0.80, 0.00, 0.60), at +0.19 C/m². Of that, +0.08 comes from the electrons with the atoms held, and +0.11 from the atoms' shifts, to which the vibration at 174 cm⁻¹ (62% Sn and 37% Pt, by kinetic energy) gives +0.30.", "A plate's most nearly longitudinal thickness vibration has a coupling k² of up to 0.1%, with the plate's normal along (x, y, z) = (0.80, 0.00, 0.60). Along it, the static permittivity with the cell held is 22.3, and the stiffness against stretching is 244 GPa. A shear thickness vibration's k² is up to 0.2%, with the normal along a. Its motion is along (x, y, z) = (0.00, 0.00, 1.00), with an e of 0.18 C/m² in size and a stiffness at zero field of 74.4 GPa. The static permittivity along that normal is 22.4.", "In a film that its substrate holds in the plane, the transverse coefficient e₃₁,f, which is the charge on its faces for a stretch in the plane, is up to 0.18 C/m² in size, with the film's normal along (x, y, z) = (0.65, 0.00, 0.76). With that normal, e₃₁,f is −0.18 C/m² for a stretch along (x, y, z) = (0.00, 1.00, 0.00), against −0.12 for one across that. Of the −0.18, −0.06 comes from the electrons with the atoms held, and −0.12 from the atoms' shifts, to which the vibration at 177 cm⁻¹ (59% Sn and 40% Pt, by kinetic energy) gives −0.29. The harvesting figure e₃₁,f²/ε is up to 0.17 GPa, with the normal along (x, y, z) = (0.64, 0.00, 0.77), where the film's relative permittivity is 22.2.", "In size, the largest longitudinal d is 1.3 pC/N, along (x, y, z) = (0.79, 0.00, 0.61). The largest voltage coefficient g of a plate with electrodes on its faces, which is d over the free crystal's permittivity, both along its normal, is 6.5 mV m/N, along (x, y, z) = (0.79, 0.00, 0.61). The largest shear coefficient of any cut is 2.4 pC/N in size, with the field along a, and the shear in a plane that contains the field. The hydrostatic coefficient, which is the polarisation that an equal pressure on all sides gives, is 0.1 pC/N in size. For a field along the polar axis, in whichever sense gives the larger result, the least of the three principal strain coefficients is −0.7 pC/N. That is no further from zero than its error of 0.8 pC/N, so its sign isn't settled.", "The remaining notes are on the crystal's structure and ground state.", "The crystal lies 14 meV per atom above another structure of this formula, one from our own calculations in space group I-42d."]}, "run_times": {"this_property": ["r²SCAN DFPT Γ-point phonons, permittivity and Born charges with their ground state (12 atoms, 96 k-points, further k-points of its own for the field's response): 2.0 min on 16 vCPUs (Intel Xeon).", "r²SCAN single point with Berry-phase polarisation (12 atoms, 350 k-points): 69 s on 4 vCPUs (Intel Xeon).", "r²SCAN single point with Berry-phase polarisation, 6 runs (12 atoms, 350 k-points): 28 to 50 s each on 16 vCPUs (Intel Xeon), summing to 3.7 min.", "Together these used 97 vCPU-minutes."]}}